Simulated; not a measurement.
{"step": "Cu(CF3C(O)CC(CF3)O)(hfac)* → Cu(hfac)* + CF3C(O)CC(CF3)O*", "abbreviations": {"hfac": "hexafluoroacetylacetonate, C5HO2F6"}, "face": "Cu(111)", "about": "Part of a network of reactions for the thermal atomic layer deposition of Cu on itself. The slab was cut from the crystal at rev-vdW-DF2's lattice (a = 3.608 Å), and is 6.2 Å thick, with its lowest 50% of atoms held. In rev-vdW-DF2's tests of this slab with Cl, CO and an adatom, a finer k-mesh than the energies' moved an energy of adsorption by up to 0.02 eV (1.4%), a wider cell (where the site was the same) by 0.03 eV (2.2%), and more held layers by 0.04 eV (3.0%), where the percentages are of those energies' mean size.", "method": "Plane-wave PAW DFT in our DFT code. rev-vdW-DF2 made the structures and vibrations, from starts that learned potentials proposed, and r²SCAN+rVV10, optB88-vdW and RPBE are single points on those structures. optB88-vdW is close kin to rev-vdW-DF2, so their agreement shows little, and RPBE has no dispersion, so it binds large fragments too weakly. A star marks what is adsorbed. Each fragment is alone in its cell on a clean face, where a film that grows is crowded and rough. Energies are electronic, with no zero-point energy unless they say so. The slab is Cu100, with its lowest 50 atoms held, in a cell of 1.41 nm² by 25 Å, with a dipole correction. Its k-mesh is 2×2 shifted for structures and 3×3 shifted for energies, which are extrapolated from a Gaussian smearing of 0.2 eV. Each energy had a search for lower electronic states. rev-vdW-DF2's also tested for a magnet, and the other methods have spin only where it found one. Wavenumbers are with the slab held still, so by the reduced mass the stretch of a bond to one of its atoms is too low, by up to about half where that atom is much the lighter. Reactants and products are each at their lowest found, and apart, from runs that aren't among those timed here. Atoms count as bonded within 1.22 times the sum of their covalent radii plus 0.1 Å, and hollows of different stacking aren't told apart.", "search": "The learned potential PET-MAD began 32 scans, and refined the lowest, which it also tried at 24 other places. Another learned potential climbed from 32 copies of the lowest tops. DFT tried 3 of the lowest paths, and a lower one may exist. Moves between sites and conformers are taken to be faster than the step. One calculator jumped between all these structures, which is the likely cause of any warning on its trajectory's energy.", "known_errors": ["Against 15 barriers of small molecules on Ru, Rh, Ir and NiAl, derived from measurements (three are those of functionals that match molecular beams, one of them RPBE), the mean absolute error was 0.41 eV (46% of the mean size) in rev-vdW-DF2, 0.50 (55%) in r²SCAN+rVV10, 0.35 (39%) in optB88-vdW and 0.16 (18%) in RPBE. On average rev-vdW-DF2 put the 7 from the gas 0.56 eV (77%) too low, the 5 splittings on the surface 0.29 eV (31%) too low and the 3 recombinations 0.28 eV (22%) too high. In rev-vdW-DF2, 29 differences between them of over 0.2 eV (0.87 on average) were 58% off, and 86% had the right sign. So rev-vdW-DF2 missed our pass mark (0.2 eV and 25%, with differences under 50% off and 85% right in sign). RPBE met it. Trends between faces are barely tested. No measured case had a halogen, a precursor or a large ligand, or was on Mo or a silicide.", "In all 26 whole reactions that were checked against tabulated enthalpies (of metal halides, carbonyls and RuO₄), all four methods put the way from the gaseous precursor to the film too far uphill, by a mean 1.6 to 1.9 eV a molecule (47% to 57% of the mean size). Their spread doesn't show this error, and how it's shared among the steps is unknown.", "A random 162 steps were searched again on PET-MAD alone, about three times as hard and from another seed. In rev-vdW-DF2 its top was over 0.1 eV lower (about 14% of a typical barrier) in 24, and that much higher in 11. Only 10 of the lower ones were converged saddles that lead to the products, and those were at most 0.5 eV lower.", "As a test of the program alone, VASP made r²SCAN+rVV10 single points on the same structures for 1099 steps of smaller fragments without spin. Its barriers differed from our DFT code's by a mean 0.004 eV (0.6% of their mean size), and by at most 0.03."], "outcome": "The top is a saddle that was converged on DFT's forces, with a negative curvature along its mode. DFT relaxations from its two sides gave the structures before and after it. Those could stop at 0.05 eV/Å, so either may be a shelf and no true minimum.", "top_above_the_reactants_eV": {"rev-vdW-DF2": 0.11, "r²SCAN+rVV10": 0.17, "optB88-vdW": 0.13, "RPBE": -0.14, "range": "0.31 eV, 225% of their mean size (0.06 eV without RPBE)"}, "reaction_energy_eV": {"rev-vdW-DF2": 0.06, "r²SCAN+rVV10": 0.14, "optB88-vdW": 0.16, "RPBE": -0.48, "range": "0.64 eV, 305% of their mean size (0.10 eV without RPBE)", "signs": "differ, but only by RPBE's"}, "rates": {"about": "By transition-state theory, at kT/h over the highest in free energy of the top and the two sides, with no tunnelling, diffusion or count of equivalent paths. Where two fragments meet, a constant is per site, and is to be multiplied by both coverages. The adsorbate's atoms vibrate harmonically on a rigid slab, with imaginary modes and those under 50 cm⁻¹ raised to that, which understates the entropy of what is loosely bound.", "°C": [200, 300, 400], "forward": {"rev-vdW-DF2_zero_point_change_to_the_top_eV": 0.01, "rev-vdW-DF2_prefactor_over_the_top_at_300_°C_per_s": "1.3e+12", "log10_rate_constant_per_s": {"rev-vdW-DF2": [10.8, 11.1, 11.2], "r²SCAN+rVV10": [10.2, 10.5, 10.8], "optB88-vdW": [10.7, 10.9, 11.1], "RPBE": [13.0, 13.1, 13.1], "range": [2.8, 2.6, 2.3], "range_without_RPBE": [0.6, 0.6, 0.4]}}, "backward": {"rev-vdW-DF2_zero_point_change_to_the_top_eV": -0.01, "rev-vdW-DF2_prefactor_over_the_top_at_300_°C_per_s": "1.2e+12", "log10_rate_constant_per_s": {"rev-vdW-DF2": [11.6, 11.7, 11.7], "r²SCAN+rVV10": [11.8, 11.8, 11.9], "optB88-vdW": [12.4, 12.4, 12.3], "RPBE": [8.0, 8.9, 9.6], "range": [4.4, 3.5, 2.7], "range_without_RPBE": [0.8, 0.7, 0.6]}}}, "in_rev-vdW-DF2": {"apart": {"Cu(CF3C(O)CC(CF3)O)(hfac)*": "Cu to 3 Cu; O to 1 Cu (×2); C to 1 Cu", "Cu(hfac)*": "Cu to 3 Cu", "CF3C(O)CC(CF3)O*": "O to 1 Cu (×2); C to 2 Cu"}, "along_the_path": {"before": {"eV_against_the_top_on_the_structures_mesh": -0.09, "parting_Cu1–C18_Å": 2.07, "bonded": "Cu to 3 Cu; O to 1 Cu (×2); C to 1 Cu"}, "top": {"eV_against_the_top_on_the_structures_mesh": 0.0, "parting_Cu1–C18_Å": 2.75, "bonded": "Cu to 3 Cu; O to 1 Cu (×2); C to 2 Cu"}, "after": {"eV_against_the_top_on_the_structures_mesh": -0.14, "parting_Cu1–C18_Å": 4.28, "bonded": "Cu to 3 Cu; O to 1 Cu (×2); C to 2 Cu"}}, "at_the_top": {"bonds_to_the_slab_Å": {"Cu1–Cu(s)": [2.42, 2.44, 2.45], "O16–Cu(s)": [1.98], "C18–Cu(s)": [2.1, 2.19], "O20–Cu(s)": [2.0]}, "own_bonds_Å": {"Cu1–O2": 1.97, "O2–C3": 1.27, "C3–C4": 1.4, "C4–C6": 1.4, "Cu1–O7": 1.97, "C6–O7": 1.27, "C6–C8": 1.54, "C8–F9": 1.36, "C8–F10": 1.35, "C8–F11": 1.34, "C3–C12": 1.55, "C12–F13": 1.36, "C12–F14": 1.35, "C12–F15": 1.35, "O16–C17": 1.27, "C17–C18": 1.42, "C18–C19": 1.43, "C19–O20": 1.26, "C19–C21": 1.55, "C21–F22": 1.35, "C21–F23": 1.34, "C21–F24": 1.35, "C17–C25": 1.55, "C25–F26": 1.34, "C25–F27": 1.35, "C25–F28": 1.36}, "bader_charge_e": -1.27, "bader_charges_e": {"Cu1": 0.54, "O2": -1.1, "C3": 0.83, "C4": -0.04, "C6": 0.83, "O7": -1.1, "C8": 1.75, "F9": -0.63, "F10": -0.63, "F11": -0.62, "C12": 1.75, "F13": -0.63, "F14": -0.63, "F15": -0.62, "O16": -1.09, "C17": 0.81, "C18": -0.33, "C19": 0.84, "O20": -1.09, "C21": 1.77, "F22": -0.63, "F23": -0.61, "F24": -0.62, "C25": 1.77, "F26": -0.61, "F27": -0.63, "F28": -0.63}, "work_function_eV": {"clean": 5.04, "with_it": 5.71}, "d_band_centre_of_the_bonded_atoms_when_clean_eV": -2.45, "largest_move_of_a_slab_atom_Å": 0.14, "wavenumbers_cm-1": "8 15 18 20 22 25 26 40 51 56 68 70 75 81 89 93 102 119 125 135 145 153 161 165 206 243 246 246 254 265 279 300 302 337 361 369 440 457 461 484 486 489 492 496 503 536 560 564 570 629 648 688 694 705 708 713 746 748 785 808 845 924 1039 1053 1058 1068 1085 1102 1123 1127 1130 1136 1149 1151 1207 1243 1277 1334 1437 1446 1460 1517 1580 3154", "structure_Å": "Cu1 0.00 0.00 1.93; O2 0.10 -1.68 2.96; C3 1.08 -1.88 3.75; C4 2.06 -0.97 4.18; H5 2.82 -1.33 4.87; C6 2.11 0.37 3.78; O7 1.33 0.99 2.99; C8 3.26 1.25 4.30; F9 4.11 1.54 3.27; F10 3.99 0.66 5.27; F11 2.79 2.42 4.78; C12 1.17 -3.34 4.23; F13 1.46 -4.15 3.17; F14 2.12 -3.54 5.17; F15 -0.01 -3.75 4.74; O16 -0.25 3.46 1.94; C17 -1.29 2.93 2.45; C18 -2.02 1.86 1.87; C19 -2.97 1.04 2.55; O20 -3.98 0.53 2.00; C21 -2.75 0.49 3.98; F22 -1.61 0.94 4.56; F23 -3.78 0.79 4.79; F24 -2.65 -0.86 3.91; C25 -1.79 3.75 3.66; F26 -0.91 3.71 4.68; F27 -3.00 3.33 4.12; F28 -1.94 5.04 3.29; Cu(s) 1.20 0.83 -0.03; Cu(s) -0.13 -1.41 -0.04; Cu(s) -1.40 0.87 0.13; Cu(s) 0.00 3.07 0.01; Cu(s) -2.71 2.99 0.12; Cu(s) -4.05 0.77 0.01"}}, "notes": ["In RPBE the top lies below the reactants or the products, so the barrier is only the rise to the higher of those."], "doubts": ["Some of these results are doubtful; see the notes after them."], "notes_on_the_results": {"doubts": ["On a rigid slab the saddle has no imaginary mode, so its lowest one is left out of the rates."]}, "run_times": ["a search for a fragment's poses with the learned potential PET-MAD (128 atoms): 2,645 s on 16 vCPUs (Intel Xeon).", "a search for a step's saddles with the learned potential PET-MAD (128 atoms): 2,084 s on 16 vCPUs (Intel Xeon).", "rev-vdW-DF2 search for a saddle and its ends in our DFT code, with the learned potential PET-MAD choosing the steps, 2 runs (128 atoms): 560 to 5,417 s each on 16 vCPUs (AMD EPYC).", "rev-vdW-DF2 relaxation of a slab in our DFT code (100 atoms): 52 s on 16 vCPUs (AMD EPYC).", "rev-vdW-DF2 single point on a slab in our DFT code, with a search for lower electronic states, 3 runs (100 to 128 atoms): 39 to 812 s each on 16 vCPUs (AMD EPYC, Intel Xeon).", "r²SCAN+rVV10 single point on a slab in our DFT code, with a search for lower electronic states, 2 runs (100 to 128 atoms): 264 to 310 s each on 16 vCPUs (AMD EPYC).", "optB88-vdW single point on a slab in our DFT code, with a search for lower electronic states, 2 runs (100 to 128 atoms): 158 to 194 s each on 16 vCPUs (Intel Xeon).", "RPBE single point on a slab in our DFT code, with a search for lower electronic states, 2 runs (100 to 128 atoms): 118 to 161 s each on 16 vCPUs (AMD EPYC, Intel Xeon).", "searches for saddles and their ends with a learned potential, and not DFT (128 atoms): 54 s on one shared H100.", "rev-vdW-DF2 force constants of an adsorbate by finite differences in our DFT code, 5 runs (128 atoms): 921 to 1,963 s each on 16 vCPUs (AMD EPYC, Intel Xeon)."]}